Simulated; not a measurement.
{"formula": "Fe6NiGaN2", "space_group": "Fm-3m", "property": "magnetic moments under pressure", "method": {"name": "r²SCAN, from cells of slightly less and more volume with the shape and atoms relaxed, at 0 K", "program": "dft", "known_error": "In our tests of r²SCAN on three strongly magnetic metals, the net moment's fall with pressure was within 12% of the measured one in two of them, but three times too small in YFe₂, and in 29 crystals whose d ln m/d ln V was 1 or more, another meta-GGA found no magnetic order in half, and typically differed by a factor of two in the rest."}, "notes": ["The remaining notes are on the crystal's structure and ground state.", "r²SCAN can give a metal moments that are too large, or that the real one lacks, and can choose the wrong order."], "caution": "Some of these results are doubtful; see the notes after them.", "values": {"log_moment_slope_with_log_volume": null, "hydrostatic_bulk_modulus_GPa": 183}, "structure": {"cell": {"a": 7.561}, "sites": [["Fe", "24d", 0, 0.25, 0.25], ["Ni", "4a", 0, 0, 0], ["Ga", "4b", 0.5, 0.5, 0.5], ["N", "8c", 0.25, 0.25, 0.25]], "relaxed_in": "r²SCAN", "starting_structure": "a calculated one, made by putting other elements into a structure from the Materials Project or the Crystallography Open Database and relaxing it with the learned potential PET-OMat"}, "ground_state": {"method": "r²SCAN", "program": "dft", "energy_above_hull_meV_per_atom": 147, "magnetic_order": "ferromagnetic"}, "notes_on_the_results": {"notes": ["With 2% less and more volume (steps of 0.02 in ln V), and the shape and atoms relaxed, in the same magnetic order, the pressure changes by +3.46 and −3.86 GPa, which is a bulk modulus of 183 GPa.", "The integral of the spin density's size, which is 1.73 μB per atom, changes by −2.31% when squeezed and by +1.05% when stretched. Those make no single slope, as where the spin state changes. The squeezed side alone gives a d ln m/d ln V of 1.16 and the stretched side 0.53, and neither counts as a result.", "Its elastic constants didn't settle whether the structure is mechanically stable, and these results are for it with its symmetry kept."]}, "run_times": {"this_property": ["r²SCAN relaxation in a fixed cell, 3 runs (10 atoms, 9×9×9 k-mesh, spin-polarised, 1 step): 9 to 10 s each on 16 vCPUs (AMD EPYC), summing to 28 s."]}}